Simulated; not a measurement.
{"formula": "TbSF", "space_group": "P4/nmm", "property": "lattice thermal conductivity", "of": {"temperature_K": 600}, "method": {"name": "the phonons' Boltzmann equation with three-phonon, four-phonon and isotope scattering, and wave-like tunnelling between branches, on forces from r²SCAN", "program": "Our DFT code, phono3py 4.13 and FourPhonon 1.3, with our own scripts for the force constants", "known_error": "In our test of r²SCAN near 300 K on 7 crystals with such strongly damped phonons, it was typically a factor of 1.4 from the measured value, and mostly too low."}, "notes": ["The conductivity is a mean over directions, for the perfect lattice as it is at 0 K, whether or not that survives to this temperature.", "The force constants were fitted to the forces in 108 randomly displaced supercells, with Born charges found by perturbation theory in our DFT code with r²SCAN.", "The strongest bonds set the cubic forces' share, which says little of a loosely held atom.", "The carriers' medians are weighted by the heat that each mode carries, and that of the free path needn't be the product of the other two. These medians follow whichever modes still carry the heat, so more scattering can raise them.", "Branches are counted from the lowest at each wavevector.", "The phonons' mesh has 2,025 wavevectors, and a listed mode's share of the heat is that of all its equivalent wavevectors together. The modes nearest Γ also stand for the longer waves that the mesh misses, so their shares, and those of the lowest frequencies, depend on the mesh.", "Tunnelling between branches is in the conductivity, and is left out of the shares of the heat and of the medians.", "The 4f levels of Tb, which scatter phonons and hold heat in a real crystal, are left out.", "Wavevectors q are in the reciprocal axes of the conventional cell.", "Our tests of these vibrations against measurement had no crystal with a partly filled 4f shell in the core.", "The remaining notes are on the crystal's structure and ground state.", "Tb is calculated as trivalent, with its 4f electrons held in the core, so their moment and levels are left out. Its PAW file is pslibrary's, regenerated with an added f projector that was set by agreement with VASP.", "Tb's filled 4f level can really lie above the anions' bands, and narrow the gap greatly.", "The gap in r²SCAN is typically 20 to 30% too narrow, by our tests."], "caution": "Some of these results are doubtful; see the notes after them.", "values": {"conductivity_W_per_m_K": 2.6, "conductivity_by_axis_W_per_m_K": {"a": 2.8, "b": 2.8, "c": 2.3}, "isotopically_pure_conductivity_W_per_m_K": 2.6, "conductivity_in_100_nm_grains_W_per_m_K": 2.1, "conductivity_by_axis_within_one_100_nm_grain_W_per_m_K": {"a": 2.3, "b": 2.3, "c": 1.8}, "frequency_below_which_heat_is_carried_in_100_nm_grains_cm-1": {"50%": 78, "90%": 247}, "percent_of_heat_by_the_lowest_three_branches_in_100_nm_grains": 65, "lattice_thermal_diffusivity_mm2_per_s": 1.1, "isochoric_heat_capacity_MJ_per_m3_K": 2.47, "heat_carriers": {"median_free_path_nm": 10, "median_speed_km_per_s": 2.7, "median_lifetime_ps": 3.4, "percent_of_heat_capacity_that_carries_half_the_heat": 1.3}, "frequency_below_which_heat_is_carried_cm-1": {"50%": 67, "90%": 223}, "percent_of_heat_by_frequency_cm-1": {"0 to 50": 37, "50 to 100": 35, "100 to 150": 13, "150 to 200": 2, "200 to 250": 5, "250 to 300": 4, "over 300": 3}, "percent_of_heat_by_branch": {"1": 21, "2": 22, "3": 28, "4": 7, "5": 7, "6": 2, "7 to 18": 13}, "modes_that_carry_the_most_heat": [{"branch": 3, "at": "q = (1/15, 0, 0)", "equivalent_wavevectors": 4, "frequency_cm-1": 31, "speed_km_per_s": 5.2, "lifetime_ps": 26, "percent_of_heat": 4.8}, {"branch": 3, "at": "q = (0, 0, 1/9)", "equivalent_wavevectors": 2, "frequency_cm-1": 27, "speed_km_per_s": 5.0, "lifetime_ps": 43, "percent_of_heat": 3.3}, {"branch": 3, "at": "q = (1/15, 0, 1/9)", "equivalent_wavevectors": 8, "frequency_cm-1": 42, "speed_km_per_s": 5.1, "lifetime_ps": 11, "percent_of_heat": 3.2}, {"branch": 1, "at": "q = (1/15, 0, 1/9)", "equivalent_wavevectors": 8, "frequency_cm-1": 22, "speed_km_per_s": 2.7, "lifetime_ps": 31, "percent_of_heat": 2.6}, {"branch": 3, "at": "q = (1/15, 1/15, 0)", "equivalent_wavevectors": 4, "frequency_cm-1": 45, "speed_km_per_s": 5.3, "lifetime_ps": 14, "percent_of_heat": 2.2}, {"branch": 2, "at": "q = (1/15, 0, 0)", "equivalent_wavevectors": 4, "frequency_cm-1": 20, "speed_km_per_s": 3.3, "lifetime_ps": 23, "percent_of_heat": 1.7}, {"branch": 3, "at": "q = (1/15, 1/15, 1/9)", "equivalent_wavevectors": 8, "frequency_cm-1": 53, "speed_km_per_s": 5.1, "lifetime_ps": 6.3, "percent_of_heat": 1.7}, {"branch": 1, "at": "q = (1/15, 0, 0)", "equivalent_wavevectors": 4, "frequency_cm-1": 17, "speed_km_per_s": 2.9, "lifetime_ps": 27, "percent_of_heat": 1.6}], "heat_capacity_weighted_anharmonic_linewidth_percent_of_frequency": 5.2, "cubic_forces_at_classical_thermal_displacements_percent_of_harmonic": 20, "four_phonon_percent_of_heat_carrying_phonons_scattering": 11, "tunnelling_percent_of_conductivity": 10}, "structure": {"origin_choice": 2, "cell": {"a": 3.791, "c": 6.813}, "sites": [["Tb", "2c", 0.25, 0.25, 0.2265], ["S", "2c", 0.25, 0.25, 0.6459], ["F", "2a", 0.75, 0.25, 0]], "relaxed_in": "r²SCAN", "starting_structure": "a measured one from the Crystallography Open Database"}, "ground_state": {"method": "r²SCAN", "program": "our DFT code", "energy_above_hull_meV_per_atom": 0, "magnetic_order_without_4f_moments": "none"}, "notes_on_the_results": {"notes": ["The conductivity would be 11% higher without four-phonon scattering, and 1% lower in the relaxation-time approximation.", "Our own correction for the longest sound waves, which phono3py's mesh samples poorly, gives 10% of the conductivity.", "The grains' walls are taken to scatter every phonon. The conductivity in grains includes 0.27 W/(m K) of tunnelling, which was calculated again with the walls' scattering added to the modes' widths. The values by axis within one grain include tunnelling.", "Tunnelling isn't calculated again for the mean values without four-phonon scattering and with one isotope of each element, but is held at 0.27 W/(m K).", "By the fitted force constants, the lowest optical mode at Γ is 89 cm⁻¹, moving the atoms mostly perpendicular to c, with 96% of its kinetic energy on Tb; and the lowest mode of the waves that double the cell, at Z, is 62 cm⁻¹, moving the atoms mostly perpendicular to c, with 87% of its kinetic energy on Tb. A mode can be low because its atoms are heavy, so these shares needn't show which atom is held most loosely.", "At 600 K its phonons are strongly damped. Heat then also shifts their frequencies, which is left out, and can change the value by a third or more.", "A separate calculation of its harmonic spectrum, by frozen waves, found no imaginary mode at its own wavevectors."]}, "run_times": {"this_property": ["Drawing of randomly displaced supercells: 1 s on 4 vCPUs (Intel Xeon).", "Our DFT code, r²SCAN single point, 104 runs: from 10 s (18 atoms, 18 k-points) to 27 s (30 atoms, 15 k-points) on 4 vCPUs (AMD EPYC), summing to 29 min.", "Our DFT code, r²SCAN single point, 8 runs: from 7 s (18 atoms, 60 k-points) to 11 s (30 atoms, 3×3×3 k-mesh) on 16 vCPUs (AMD EPYC), summing to 70 s.", "Our DFT code, r²SCAN DFPT permittivity and Born charges with their ground state (6 atoms, 150 k-points, 600-point k-mesh for the field's response in a reduced basis, 1,568-point k-mesh for the sum of the electric susceptibility): 73 s on 4 vCPUs (AMD EPYC).", "phono3py and FourPhonon, phonon Boltzmann transport with three-phonon scattering and randomly sampled four-phonon processes, after a fit of force constants to given forces (6 atoms, 2,025 three-phonon q-points): 4.5 min on 16 vCPUs (AMD EPYC).", "Together these used 3.5 vCPU-hours."]}}